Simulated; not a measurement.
{"material": "amorphous Mg₀.₆Sr₀.₄O₁ on 4H-SiC", "family": "amorphous insulators on GaN and silicon carbide", "design": {"channel": "4H-SiC", "host": "Mg", "guest": "Sr", "share": 0.4, "nitrogen": 0}, "what": "one periodic stack of amorphous Mg₀.₆Sr₀.₄O₁ and 4H-SiC(0001), with two interfaces", "formula": "Mg33Sr22C120H24O67Si120", "method": "Quenched from the melt with the learned potential PET-MAD, and partly relaxed in r²SCAN with the channel's inner planes held. The barriers use this stack's line-up, HSE06 edges for the channel, and dielectric-dependent PBE0 edges for the vibrating glass. The channel is two mirrored halves, whose backs are capped with hydrogen and face each other across a gap.", "check_against_measurements": {"summary": "Barriers for holes were compared with 18 photoemission values from three groups, mostly of simple oxides on GaN. A change of insulator within one group's values was 0.63 eV off, against 1.03 eV for predicting no change, but among the metal oxides alone it was hardly better than predicting no change. Barriers for electrons failed the same check (1.6 eV off, no better than no change), and oxynitrides, the interface's own dipole and the other properties are unchecked.", "properties": {"barrier for holes": {"bar": "missed, with an error in a change of 0.63 eV, where 0.5 was allowed and predicting no change gives 1.03", "least_change_taken_as_resolved": "0.65 eV"}}, "failed": {"barrier for electrons": "an error in a change of 1.63 eV, against a bar of 0.50 and 1.60 for predicting no change"}}, "known_limit": "Against 12 measured cases on GaN and SiC, ten of this method's conduction edges were within about 0.8 eV, as often high as low. MgO's was about 3 eV too low, and that of an oxide of Al and Ti 1.5 eV too high. So a change in the barrier for electrons between insulators was no better than predicting none.", "caveats": ["By our own rule, a cell is partly crystallised if its cations' strongest Bragg peak is over half a perfect crystal's. Glassy ones have 0.15 to 0.4 of it, and some lie between.", "The hybrid's gaps of these glasses can miss those of real films by about 2 eV either way. Silica's is 9.9 eV against a measured 8.9 (Afanas'ev and Stesmans, 2000), and MgO's barriers on GaN are 2.3 eV for holes and 0.1 for electrons, against a measured 1.2 and 2.8 (Supardan and colleagues, 2019)."], "why_null": "On GaN, this method put the conduction edge about 3 eV too low for MgO, and 1.5 eV too high for an oxide of Al and Ti, so it gives no barrier for electrons for insulators like those.", "quench_ps": 13.8, "partly_crystallised": false, "strongest_bragg_peak_of_the_cations": 0.17, "barriers_ev": {"electrons": null, "holes": 1.176}, "r2scan_gap_at_one_k_point_ev": 1.455, "largest_force_left_ev_angstrom": 0.097, "structure_from_learned_potential": {"lattice_angstrom": [[9.228, 5.328, 0.0], [-9.228, 5.328, 0.0], [0.0, 0.0, 47.631]], "sites_fractional": [["Si", 0.9996, 0.507, 0.5745], ["Si", 0.1632, 0.8377, 0.5753], ["Si", 0.9984, 0.0001, 0.5764], ["Si", 0.1659, 0.3378, 0.5767], ["Si", 0.3357, 0.6695, 0.576], ["Si", 0.3341, 0.1722, 0.5706], ["Si", 0.4974, 0.5038, 0.5763], ["Si", 0.6661, 0.836, 0.5772], ["Si", 0.4997, 0.0038, 0.5778], ["Si", 0.6672, 0.3375, 0.5761], ["Si", 0.8333, 0.6712, 0.5761], ["Si", 0.832, 0.1705, 0.5746], ["C", 0.1688, 0.673, 0.5623], ["C", 0.333, 0.002, 0.5625], ["C", 0.1638, 0.1695, 0.5626], ["C", 0.3311, 0.5016, 0.5622], ["C", 0.5007, 0.8378, 0.5632], ["C", 0.5014, 0.3385, 0.5618], ["C", 0.6655, 0.6698, 0.5628], ["C", 0.8335, 0.0028, 0.5627], ["C", 0.6644, 0.1685, 0.5626], ["C", 0.8323, 0.5038, 0.562], ["C", 0.9995, 0.837, 0.5617], ["C", 0.9997, 0.3375, 0.5622], ["Si", 0.1671, 0.6678, 0.5227], ["Si", 0.3335, 0.9998, 0.5224], ["Si", 0.1657, 0.1671, 0.5224], ["Si", 0.3328, 0.5004, 0.5228], ["Si", 0.5005, 0.8343, 0.5233], ["Si", 0.5007, 0.3346, 0.5222], ["Si", 0.6663, 0.6675, 0.5231], ["Si", 0.833, 0.9998, 0.5229], ["Si", 0.6661, 0.1666, 0.5229], ["Si", 0.8329, 0.5006, 0.5226], ["Si", 0.9995, 0.8337, 0.5225], ["Si", 0.0001, 0.3342, 0.5226], ["C", 0.1667, 0.5, 0.5094], ["C", 0.3333, 0.8333, 0.5094], ["C", 0.1667, 1.0, 0.5094], ["C", 0.3333, 0.3333, 0.5094], ["C", 0.5, 0.6667, 0.5094], ["C", 0.5, 0.1667, 0.5094], ["C", 0.6667, 0.5, 0.5094], ["C", 0.8333, 0.8333, 0.5094], ["C", 0.6667, 1.0, 0.5094], ["C", 0.8333, 0.3333, 0.5094], ["C", 0.0, 0.6667, 0.5094], ["C", 0.0, 0.1667, 0.5094], ["Si", 0.1667, 0.5, 0.4696], ["Si", 0.3333, 0.8333, 0.4696], ["Si", 0.1667, 1.0, 0.4696], ["Si", 0.3333, 0.3333, 0.4696], ["Si", 0.5, 0.6667, 0.4696], ["Si", 0.5, 0.1667, 0.4696], ["Si", 0.6667, 0.5, 0.4696], ["Si", 0.8333, 0.8333, 0.4696], ["Si", 0.6667, 1.0, 0.4696], ["Si", 0.8333, 0.3333, 0.4696], ["Si", 0.0, 0.6667, 0.4696], ["Si", 0.0, 0.1667, 0.4696], ["C", 0.1667, 0.6667, 0.4564], ["C", 0.3333, 0.0, 0.4564], ["C", 0.1667, 0.1667, 0.4564], ["C", 0.3333, 0.5, 0.4564], ["C", 0.5, 0.8333, 0.4564], ["C", 0.5, 0.3333, 0.4564], ["C", 0.6667, 0.6667, 0.4564], ["C", 0.8333, 0.0, 0.4564], ["C", 0.6667, 0.1667, 0.4564], ["C", 0.8333, 0.5, 0.4564], ["C", 0.0, 0.8333, 0.4564], ["C", 0.0, 0.3333, 0.4564], ["Si", 0.1667, 0.6667, 0.4167], ["Si", 0.3333, 0.0, 0.4167], ["Si", 0.1667, 0.1667, 0.4167], ["Si", 0.3333, 0.5, 0.4167], ["Si", 0.5, 0.8333, 0.4167], ["Si", 0.5, 0.3333, 0.4167], ["Si", 0.6667, 0.6667, 0.4167], ["Si", 0.8333, 0.0, 0.4167], ["Si", 0.6667, 0.1667, 0.4167], ["Si", 0.8333, 0.5, 0.4167], ["Si", 0.0, 0.8333, 0.4167], ["Si", 0.0, 0.3333, 0.4167], ["C", 1.0, 0.5, 0.4037], ["C", 0.1667, 0.8333, 0.4037], ["C", 0.0, 0.0, 0.4037], ["C", 0.1667, 0.3333, 0.4037], ["C", 0.3333, 0.6667, 0.4037], ["C", 0.3333, 0.1667, 0.4037], ["C", 0.5, 0.5, 0.4037], ["C", 0.6667, 0.8333, 0.4037], ["C", 0.5, 1.0, 0.4037], ["C", 0.6667, 0.3333, 0.4037], ["C", 0.8333, 0.6667, 0.4037], ["C", 0.8333, 0.1667, 0.4037], ["Si", 1.0, 0.5, 0.3639], ["Si", 0.1667, 0.8333, 0.3639], ["Si", 0.0, 0.0, 0.3639], ["Si", 0.1667, 0.3333, 0.3639], ["Si", 0.3333, 0.6667, 0.3639], ["Si", 0.3333, 0.1667, 0.3639], ["Si", 0.5, 0.5, 0.3639], ["Si", 0.6667, 0.8333, 0.3639], ["Si", 0.5, 1.0, 0.3639], ["Si", 0.6667, 0.3333, 0.3639], ["Si", 0.8333, 0.6667, 0.3639], ["Si", 0.8333, 0.1667, 0.3639], ["C", 0.1667, 0.6667, 0.3507], ["C", 0.3333, 0.0, 0.3507], ["C", 0.1667, 0.1667, 0.3507], ["C", 0.3333, 0.5, 0.3507], ["C", 0.5, 0.8333, 0.3507], ["C", 0.5, 0.3333, 0.3507], ["C", 0.6667, 0.6667, 0.3507], ["C", 0.8333, 0.0, 0.3507], ["C", 0.6667, 0.1667, 0.3507], ["C", 0.8333, 0.5, 0.3507], ["C", 0.0, 0.8333, 0.3507], ["C", 0.0, 0.3333, 0.3507], ["H", 0.1667, 0.6667, 0.3282], ["H", 0.3333, 0.0, 0.3282], ["H", 0.1667, 0.1667, 0.3282], ["H", 0.3333, 0.5, 0.3282], ["H", 0.5, 0.8333, 0.3282], ["H", 0.5, 0.3333, 0.3282], ["H", 0.6667, 0.6667, 0.3282], ["H", 0.8333, 0.0, 0.3282], ["H", 0.6667, 0.1667, 0.3282], ["H", 0.8333, 0.5, 0.3282], ["H", 0.0, 0.8333, 0.3282], ["H", 0.0, 0.3333, 0.3282], ["Si", 0.0015, 0.5085, 0.9977], ["Si", 0.1708, 0.8402, 0.0002], ["Si", 0.0007, 0.9984, 0.9973], ["Si", 0.1672, 0.3371, 0.9968], ["Si", 0.3316, 0.6686, 0.9984], ["Si", 0.3358, 0.169, 0.0076], ["Si", 0.4974, 0.4989, 0.9976], ["Si", 0.6652, 0.8333, 0.008], ["Si", 0.5056, 0.0023, 0.9999], ["Si", 0.6723, 0.3339, 0.9998], ["Si", 0.8322, 0.6681, 0.9988], ["Si", 0.8327, 0.1703, 0.9988], ["C", 0.168, 0.6711, 0.0129], ["C", 0.3385, 0.0031, 0.0138], ["C", 0.1661, 0.1678, 0.0119], ["C", 0.3333, 0.5011, 0.0119], ["C", 0.4985, 0.8337, 0.0139], ["C", 0.5034, 0.3367, 0.0129], ["C", 0.6645, 0.6648, 0.0128], ["C", 0.8353, 0.0021, 0.0124], ["C", 0.6682, 0.1673, 0.014], ["C", 0.8341, 0.5034, 0.013], ["C", 0.9997, 0.8349, 0.0128], ["C", 0.0011, 0.3375, 0.0114], ["Si", 0.1659, 0.6663, 0.0523], ["Si", 0.3342, 1.0, 0.0538], ["Si", 0.1658, 0.1669, 0.0529], ["Si", 0.3326, 0.5, 0.0519], ["Si", 0.499, 0.8331, 0.0537], ["Si", 0.5011, 0.3346, 0.0533], ["Si", 0.6661, 0.6654, 0.0533], ["Si", 0.8345, 0.0011, 0.0531], ["Si", 0.6676, 0.1673, 0.0529], ["Si", 0.8346, 0.5008, 0.0524], ["Si", 0.9997, 0.8331, 0.0523], ["Si", 0.0005, 0.3352, 0.0517], ["C", 0.1667, 0.5, 0.066], ["C", 0.3333, 0.8333, 0.066], ["C", 0.1667, 1.0, 0.066], ["C", 0.3333, 0.3333, 0.066], ["C", 0.5, 0.6667, 0.066], ["C", 0.5, 0.1667, 0.066], ["C", 0.6667, 0.5, 0.066], ["C", 0.8333, 0.8333, 0.066], ["C", 0.6667, 1.0, 0.066], ["C", 0.8333, 0.3333, 0.066], ["C", 0.0, 0.6667, 0.066], ["C", 0.0, 0.1667, 0.066], ["Si", 0.1667, 0.5, 0.1057], ["Si", 0.3333, 0.8333, 0.1057], ["Si", 0.1667, 1.0, 0.1057], ["Si", 0.3333, 0.3333, 0.1057], ["Si", 0.5, 0.6667, 0.1057], ["Si", 0.5, 0.1667, 0.1057], ["Si", 0.6667, 0.5, 0.1057], ["Si", 0.8333, 0.8333, 0.1057], ["Si", 0.6667, 1.0, 0.1057], ["Si", 0.8333, 0.3333, 0.1057], ["Si", 0.0, 0.6667, 0.1057], ["Si", 0.0, 0.1667, 0.1057], ["C", 0.1667, 0.6667, 0.119], ["C", 0.3333, 0.0, 0.119], ["C", 0.1667, 0.1667, 0.119], ["C", 0.3333, 0.5, 0.119], ["C", 0.5, 0.8333, 0.119], ["C", 0.5, 0.3333, 0.119], ["C", 0.6667, 0.6667, 0.119], ["C", 0.8333, 0.0, 0.119], ["C", 0.6667, 0.1667, 0.119], ["C", 0.8333, 0.5, 0.119], ["C", 0.0, 0.8333, 0.119], ["C", 0.0, 0.3333, 0.119], ["Si", 0.1667, 0.6667, 0.1586], ["Si", 0.3333, 0.0, 0.1586], ["Si", 0.1667, 0.1667, 0.1586], ["Si", 0.3333, 0.5, 0.1586], ["Si", 0.5, 0.8333, 0.1586], ["Si", 0.5, 0.3333, 0.1586], ["Si", 0.6667, 0.6667, 0.1586], ["Si", 0.8333, 0.0, 0.1586], ["Si", 0.6667, 0.1667, 0.1586], ["Si", 0.8333, 0.5, 0.1586], ["Si", 0.0, 0.8333, 0.1586], ["Si", 0.0, 0.3333, 0.1586], ["C", 1.0, 0.5, 0.1717], ["C", 0.1667, 0.8333, 0.1717], ["C", 0.0, 0.0, 0.1717], ["C", 0.1667, 0.3333, 0.1717], ["C", 0.3333, 0.6667, 0.1717], ["C", 0.3333, 0.1667, 0.1717], ["C", 0.5, 0.5, 0.1717], ["C", 0.6667, 0.8333, 0.1717], ["C", 0.5, 1.0, 0.1717], ["C", 0.6667, 0.3333, 0.1717], ["C", 0.8333, 0.6667, 0.1717], ["C", 0.8333, 0.1667, 0.1717], ["Si", 1.0, 0.5, 0.2114], ["Si", 0.1667, 0.8333, 0.2114], ["Si", 0.0, 0.0, 0.2114], ["Si", 0.1667, 0.3333, 0.2114], ["Si", 0.3333, 0.6667, 0.2114], ["Si", 0.3333, 0.1667, 0.2114], ["Si", 0.5, 0.5, 0.2114], ["Si", 0.6667, 0.8333, 0.2114], ["Si", 0.5, 1.0, 0.2114], ["Si", 0.6667, 0.3333, 0.2114], ["Si", 0.8333, 0.6667, 0.2114], ["Si", 0.8333, 0.1667, 0.2114], ["C", 0.1667, 0.6667, 0.2247], ["C", 0.3333, 0.0, 0.2247], ["C", 0.1667, 0.1667, 0.2247], ["C", 0.3333, 0.5, 0.2247], ["C", 0.5, 0.8333, 0.2247], ["C", 0.5, 0.3333, 0.2247], ["C", 0.6667, 0.6667, 0.2247], ["C", 0.8333, 0.0, 0.2247], ["C", 0.6667, 0.1667, 0.2247], ["C", 0.8333, 0.5, 0.2247], ["C", 0.0, 0.8333, 0.2247], ["C", 0.0, 0.3333, 0.2247], ["H", 0.1667, 0.6667, 0.2472], ["H", 0.3333, 0.0, 0.2472], ["H", 0.1667, 0.1667, 0.2472], ["H", 0.3333, 0.5, 0.2472], ["H", 0.5, 0.8333, 0.2472], ["H", 0.5, 0.3333, 0.2472], ["H", 0.6667, 0.6667, 0.2472], ["H", 0.8333, 0.0, 0.2472], ["H", 0.6667, 0.1667, 0.2472], ["H", 0.8333, 0.5, 0.2472], ["H", 0.0, 0.8333, 0.2472], ["H", 0.0, 0.3333, 0.2472], ["Mg", 0.0392, 0.6311, 0.8887], ["O", 0.925, 0.3675, 0.6615], ["O", 0.6576, 0.3886, 0.7147], ["Mg", 0.154, 0.1304, 0.6962], ["Mg", 0.7175, 0.0008, 0.8781], ["Mg", 0.9568, 0.4149, 0.7906], ["Sr", 0.4229, 0.3734, 0.863], ["O", 0.6644, 0.3409, 0.6096], ["O", 0.0001, 0.2661, 0.7762], ["O", 0.7805, 0.04, 0.666], ["Sr", 0.2387, 0.8875, 0.6996], ["O", 0.5062, 0.221, 0.8554], ["O", 0.4074, 0.9191, 0.8763], ["O", 0.6564, 0.0691, 0.7914], ["Sr", 0.4948, 0.8259, 0.6476], ["O", 0.1831, 0.8644, 0.9668], ["O", 0.3545, 0.5671, 0.8504], ["Sr", 0.6112, 0.2599, 0.8099], ["O", 0.1996, 0.6919, 0.6646], ["O", 0.7002, 0.1223, 0.8503], ["Mg", 0.9916, 0.5644, 0.6732], ["Mg", 0.9145, 0.8727, 0.7498], ["O", 0.9968, 0.9943, 0.6109], ["Mg", 0.8166, 0.3733, 0.7323], ["O", 0.6772, 0.3253, 0.9665], ["O", 0.7535, 0.705, 0.728], ["Mg", 0.0102, 0.7152, 0.9492], ["Mg", 0.0613, 0.1451, 0.878], ["O", 0.5571, 0.7658, 0.9089], ["O", 0.1767, 0.0588, 0.8688], ["Mg", 0.3295, 0.0274, 0.853], ["O", 0.9806, 0.5598, 0.7148], ["Sr", 0.2275, 0.2763, 0.755], ["Mg", 0.8578, 0.3151, 0.8594], ["O", 0.1588, 0.8415, 0.6102], ["Mg", 0.0688, 0.659, 0.7517], ["O", 0.2087, 0.6066, 0.8954], ["O", 0.5053, 0.4912, 0.9642], ["Sr", 0.6647, 0.5149, 0.6413], ["O", 0.3031, 0.1299, 0.7197], ["O", 0.4959, 0.0486, 0.6833], ["Sr", 0.2419, 0.5615, 0.7054], ["Mg", 0.5616, 0.1331, 0.8854], ["O", 0.3354, 0.6692, 0.6102], ["O", 0.1499, 0.3096, 0.6889], ["O", 0.9989, 0.0026, 0.9637], ["Sr", 0.6734, 0.4683, 0.929], ["Mg", 0.9405, 0.2325, 0.6872], ["O", 0.0021, 0.5295, 0.9637], ["O", 0.0526, 0.8242, 0.7642], ["O", 0.475, 0.7566, 0.7971], ["O", 0.3518, 0.9452, 0.8181], ["O", 0.826, 0.6713, 0.9648], ["Mg", 0.7794, 0.5278, 0.8573], ["Mg", 0.33, 0.6603, 0.7675], ["O", 0.0984, 0.9767, 0.6665], ["Mg", 0.8756, 0.1099, 0.7491], ["O", 0.0652, 0.7898, 0.9125], ["O", 0.5086, 0.9915, 0.9665], ["O", 0.0091, 0.5172, 0.6087], ["Mg", 0.9959, 0.3498, 0.6256], ["Mg", 0.5606, 0.6939, 0.7204], ["Sr", 0.7616, 0.9327, 0.9395], ["O", 0.8304, 0.9351, 0.7781], ["Sr", 0.9011, 0.681, 0.8045], ["Mg", 0.9932, 0.8259, 0.6352], ["O", 0.6719, 0.8477, 0.6113], ["Mg", 0.8385, 0.0143, 0.6273], ["O", 0.4906, 0.0094, 0.612], ["Mg", 0.1765, 0.6816, 0.6247], ["Mg", 0.5358, 0.6627, 0.8252], ["O", 0.1557, 0.3318, 0.6108], ["Mg", 0.6855, 0.7458, 0.8814], ["Mg", 0.4826, 0.2322, 0.698], ["O", 0.8756, 0.9467, 0.888], ["Sr", 0.2178, 0.6941, 0.8288], ["Sr", 0.3588, 0.5354, 0.932], ["O", 0.3385, 0.6836, 0.9652], ["O", 0.8628, 0.4413, 0.8911], ["Sr", 0.2315, 0.1332, 0.9332], ["O", 0.2784, 0.7621, 0.7382], ["O", 0.989, 0.0463, 0.7243], ["O", 0.4749, 0.1705, 0.9206], ["O", 0.7166, 0.1135, 0.9108], ["Mg", 0.1849, 0.4414, 0.8733], ["O", 0.4124, 0.2549, 0.78], ["O", 0.8442, 0.6832, 0.6097], ["Sr", 0.3311, 0.432, 0.6502], ["O", 0.6164, 0.8306, 0.8516], ["Sr", 0.3371, 0.8582, 0.9277], ["O", 0.4514, 0.2949, 0.6613], ["O", 0.8361, 0.1756, 0.6093], ["O", 0.8336, 0.471, 0.7685], ["O", 0.8195, 0.1598, 0.9651], ["Sr", 0.6734, 0.1978, 0.6461], ["Mg", 0.6311, 0.8957, 0.7725], ["O", 0.2081, 0.3123, 0.9012], ["O", 0.8176, 0.2037, 0.7198], ["Sr", 0.8802, 0.1042, 0.8151], ["Sr", 0.5962, 0.4768, 0.761], ["O", 0.6347, 0.8957, 0.7313], ["O", 0.1692, 0.3327, 0.963], ["O", 0.6523, 0.5616, 0.8221], ["O", 0.6514, 0.5548, 0.8841], ["O", 0.1375, 0.5947, 0.785], ["Sr", 0.8427, 0.8749, 0.6882], ["Mg", 0.0184, 0.8709, 0.8799], ["Sr", 0.3191, 0.9976, 0.7696], ["Mg", 0.6263, 0.1558, 0.9434], ["Mg", 0.5444, 0.9539, 0.8255], ["Mg", 0.4251, 0.7428, 0.8771], ["O", 0.3982, 0.5464, 0.7447], ["O", 0.4889, 0.4986, 0.6097], ["Sr", 0.9721, 0.3397, 0.9301], ["Sr", 0.315, 0.0861, 0.6343], ["Mg", 0.644, 0.0346, 0.7052], ["O", 0.0158, 0.274, 0.8577], ["Mg", 0.8075, 0.5859, 0.7072], ["O", 0.8818, 0.6702, 0.6692], ["O", 0.4914, 0.6544, 0.6811], ["O", 0.8678, 0.4353, 0.8274], ["O", 0.9846, 0.71, 0.8548]]}, "structure_after_r2scan": {"lattice_angstrom": [[9.228, 5.328, 0.0], [-9.228, 5.328, 0.0], [0.0, 0.0, 47.631]], "sites_fractional": [["Si", 0.9973, 0.5023, 0.5746], ["Si", 0.1592, 0.8311, 0.5754], ["Si", 0.9963, 0.9953, 0.5764], ["Si", 0.1647, 0.3361, 0.5767], ["Si", 0.3341, 0.6666, 0.576], ["Si", 0.3337, 0.1697, 0.5663], ["Si", 0.4945, 0.5001, 0.5762], ["Si", 0.6638, 0.832, 0.577], ["Si", 0.4985, 0.0003, 0.5777], ["Si", 0.667, 0.3335, 0.5758], ["Si", 0.8302, 0.6667, 0.576], ["Si", 0.8303, 0.1663, 0.5748], ["C", 0.1669, 0.669, 0.5623], ["C", 0.3303, 0.9991, 0.5629], ["C", 0.1636, 0.1667, 0.5631], ["C", 0.3298, 0.4991, 0.5622], ["C", 0.499, 0.8349, 0.563], ["C", 0.5008, 0.3358, 0.5616], ["C", 0.6631, 0.6658, 0.5628], ["C", 0.8324, 0.9994, 0.5627], ["C", 0.6633, 0.1651, 0.5625], ["C", 0.831, 0.5008, 0.562], ["C", 0.9972, 0.8329, 0.5618], ["C", 0.9981, 0.3338, 0.5622], ["Si", 0.1664, 0.6668, 0.5228], ["Si", 0.3331, 0.9988, 0.5219], ["Si", 0.1651, 0.1667, 0.5219], ["Si", 0.3326, 0.5004, 0.5229], ["Si", 0.5006, 0.8338, 0.5233], ["Si", 0.5013, 0.3349, 0.5217], ["Si", 0.6657, 0.6668, 0.5232], ["Si", 0.8326, 0.9989, 0.523], ["Si", 0.6664, 0.1659, 0.523], ["Si", 0.833, 0.5, 0.5227], ["Si", 0.9987, 0.8325, 0.5226], ["Si", 0.9999, 0.3339, 0.5228], ["C", 0.1667, 0.5, 0.5094], ["C", 0.3333, 0.8333, 0.5094], ["C", 0.1667, 1.0, 0.5094], ["C", 0.3333, 0.3333, 0.5094], ["C", 0.5, 0.6667, 0.5094], ["C", 0.5, 0.1667, 0.5094], ["C", 0.6667, 0.5, 0.5094], ["C", 0.8333, 0.8333, 0.5094], ["C", 0.6667, 1.0, 0.5094], ["C", 0.8333, 0.3333, 0.5094], ["C", 0.0, 0.6667, 0.5094], ["C", 0.0, 0.1667, 0.5094], ["Si", 0.1667, 0.5, 0.4696], ["Si", 0.3333, 0.8333, 0.4696], ["Si", 0.1667, 1.0, 0.4696], ["Si", 0.3333, 0.3333, 0.4696], ["Si", 0.5, 0.6667, 0.4696], ["Si", 0.5, 0.1667, 0.4696], ["Si", 0.6667, 0.5, 0.4696], ["Si", 0.8333, 0.8333, 0.4696], ["Si", 0.6667, 1.0, 0.4696], ["Si", 0.8333, 0.3333, 0.4696], ["Si", 0.0, 0.6667, 0.4696], ["Si", 0.0, 0.1667, 0.4696], ["C", 0.1667, 0.6667, 0.4564], ["C", 0.3333, 0.0, 0.4564], ["C", 0.1667, 0.1667, 0.4564], ["C", 0.3333, 0.5, 0.4564], ["C", 0.5, 0.8333, 0.4564], ["C", 0.5, 0.3333, 0.4564], ["C", 0.6667, 0.6667, 0.4564], ["C", 0.8333, 0.0, 0.4564], ["C", 0.6667, 0.1667, 0.4564], ["C", 0.8333, 0.5, 0.4564], ["C", 0.0, 0.8333, 0.4564], ["C", 0.0, 0.3333, 0.4564], ["Si", 0.1667, 0.6667, 0.4167], ["Si", 0.3333, 0.0, 0.4167], ["Si", 0.1667, 0.1667, 0.4167], ["Si", 0.3333, 0.5, 0.4167], ["Si", 0.5, 0.8333, 0.4167], ["Si", 0.5, 0.3333, 0.4167], ["Si", 0.6667, 0.6667, 0.4167], ["Si", 0.8333, 0.0, 0.4167], ["Si", 0.6667, 0.1667, 0.4167], ["Si", 0.8333, 0.5, 0.4167], ["Si", 0.0, 0.8333, 0.4167], ["Si", 0.0, 0.3333, 0.4167], ["C", 1.0, 0.5, 0.4037], ["C", 0.1667, 0.8333, 0.4037], ["C", 0.0, 0.0, 0.4037], ["C", 0.1667, 0.3333, 0.4037], ["C", 0.3333, 0.6667, 0.4037], ["C", 0.3333, 0.1667, 0.4037], ["C", 0.5, 0.5, 0.4037], ["C", 0.6667, 0.8333, 0.4037], ["C", 0.5, 1.0, 0.4037], ["C", 0.6667, 0.3333, 0.4037], ["C", 0.8333, 0.6667, 0.4037], ["C", 0.8333, 0.1667, 0.4037], ["Si", 1.0, 0.5, 0.3639], ["Si", 0.1667, 0.8333, 0.3639], ["Si", 0.0, 0.0, 0.3639], ["Si", 0.1667, 0.3333, 0.3639], ["Si", 0.3333, 0.6667, 0.3639], ["Si", 0.3333, 0.1667, 0.3639], ["Si", 0.5, 0.5, 0.3639], ["Si", 0.6667, 0.8333, 0.3639], ["Si", 0.5, 1.0, 0.3639], ["Si", 0.6667, 0.3333, 0.3639], ["Si", 0.8333, 0.6667, 0.3639], ["Si", 0.8333, 0.1667, 0.3639], ["C", 0.1667, 0.6667, 0.3507], ["C", 0.3333, 0.0, 0.3507], ["C", 0.1667, 0.1667, 0.3507], ["C", 0.3333, 0.5, 0.3507], ["C", 0.5, 0.8333, 0.3507], ["C", 0.5, 0.3333, 0.3507], ["C", 0.6667, 0.6667, 0.3507], ["C", 0.8333, 0.0, 0.3507], ["C", 0.6667, 0.1667, 0.3507], ["C", 0.8333, 0.5, 0.3507], ["C", 0.0, 0.8333, 0.3507], ["C", 0.0, 0.3333, 0.3507], ["H", 0.1667, 0.6667, 0.3282], ["H", 0.3333, 0.0, 0.3282], ["H", 0.1667, 0.1667, 0.3282], ["H", 0.3333, 0.5, 0.3282], ["H", 0.5, 0.8333, 0.3282], ["H", 0.5, 0.3333, 0.3282], ["H", 0.6667, 0.6667, 0.3282], ["H", 0.8333, 0.0, 0.3282], ["H", 0.6667, 0.1667, 0.3282], ["H", 0.8333, 0.5, 0.3282], ["H", 0.0, 0.8333, 0.3282], ["H", 0.0, 0.3333, 0.3282], ["Si", 0.0017, 0.5031, 0.9978], ["Si", 0.1714, 0.8365, 0.9997], ["Si", 0.0031, 0.9965, 0.9971], ["Si", 0.1676, 0.335, 0.9978], ["Si", 0.3341, 0.6653, 0.9985], ["Si", 0.3359, 0.1671, 0.0077], ["Si", 0.4979, 0.4958, 0.998], ["Si", 0.6657, 0.8317, 0.0085], ["Si", 0.5051, 0.9998, 0.0002], ["Si", 0.6725, 0.3305, 0.9995], ["Si", 0.833, 0.6656, 0.9984], ["Si", 0.832, 0.1656, 0.999], ["C", 0.1693, 0.668, 0.0126], ["C", 0.3376, 0.0007, 0.0138], ["C", 0.1666, 0.1658, 0.0123], ["C", 0.3345, 0.4989, 0.0124], ["C", 0.499, 0.8315, 0.0142], ["C", 0.5042, 0.3338, 0.013], ["C", 0.6654, 0.6634, 0.0126], ["C", 0.8365, 0.9991, 0.0125], ["C", 0.6684, 0.1649, 0.0141], ["C", 0.8342, 0.5008, 0.0127], ["C", 0.0008, 0.8322, 0.0125], ["C", 0.0002, 0.3335, 0.0118], ["Si", 0.1661, 0.6657, 0.052], ["Si", 0.3341, 0.9998, 0.0536], ["Si", 0.166, 0.1663, 0.0529], ["Si", 0.3328, 0.4997, 0.0519], ["Si", 0.4991, 0.8328, 0.0537], ["Si", 0.5009, 0.3338, 0.0532], ["Si", 0.6662, 0.6653, 0.0532], ["Si", 0.8344, 0.0003, 0.0531], ["Si", 0.6676, 0.167, 0.0528], ["Si", 0.8346, 0.5003, 0.0521], ["Si", 0.9999, 0.8323, 0.052], ["Si", 1.0, 0.3346, 0.0517], ["C", 0.1667, 0.5, 0.066], ["C", 0.3333, 0.8333, 0.066], ["C", 0.1667, 1.0, 0.066], ["C", 0.3333, 0.3333, 0.066], ["C", 0.5, 0.6667, 0.066], ["C", 0.5, 0.1667, 0.066], ["C", 0.6667, 0.5, 0.066], ["C", 0.8333, 0.8333, 0.066], ["C", 0.6667, 1.0, 0.066], ["C", 0.8333, 0.3333, 0.066], ["C", 0.0, 0.6667, 0.066], ["C", 0.0, 0.1667, 0.066], ["Si", 0.1667, 0.5, 0.1057], ["Si", 0.3333, 0.8333, 0.1057], ["Si", 0.1667, 1.0, 0.1057], ["Si", 0.3333, 0.3333, 0.1057], ["Si", 0.5, 0.6667, 0.1057], ["Si", 0.5, 0.1667, 0.1057], ["Si", 0.6667, 0.5, 0.1057], ["Si", 0.8333, 0.8333, 0.1057], ["Si", 0.6667, 1.0, 0.1057], ["Si", 0.8333, 0.3333, 0.1057], ["Si", 0.0, 0.6667, 0.1057], ["Si", 0.0, 0.1667, 0.1057], ["C", 0.1667, 0.6667, 0.119], ["C", 0.3333, 0.0, 0.119], ["C", 0.1667, 0.1667, 0.119], ["C", 0.3333, 0.5, 0.119], ["C", 0.5, 0.8333, 0.119], ["C", 0.5, 0.3333, 0.119], ["C", 0.6667, 0.6667, 0.119], ["C", 0.8333, 0.0, 0.119], ["C", 0.6667, 0.1667, 0.119], ["C", 0.8333, 0.5, 0.119], ["C", 0.0, 0.8333, 0.119], ["C", 0.0, 0.3333, 0.119], ["Si", 0.1667, 0.6667, 0.1586], ["Si", 0.3333, 0.0, 0.1586], ["Si", 0.1667, 0.1667, 0.1586], ["Si", 0.3333, 0.5, 0.1586], ["Si", 0.5, 0.8333, 0.1586], ["Si", 0.5, 0.3333, 0.1586], ["Si", 0.6667, 0.6667, 0.1586], ["Si", 0.8333, 0.0, 0.1586], ["Si", 0.6667, 0.1667, 0.1586], ["Si", 0.8333, 0.5, 0.1586], ["Si", 0.0, 0.8333, 0.1586], ["Si", 0.0, 0.3333, 0.1586], ["C", 1.0, 0.5, 0.1717], ["C", 0.1667, 0.8333, 0.1717], ["C", 0.0, 0.0, 0.1717], ["C", 0.1667, 0.3333, 0.1717], ["C", 0.3333, 0.6667, 0.1717], ["C", 0.3333, 0.1667, 0.1717], ["C", 0.5, 0.5, 0.1717], ["C", 0.6667, 0.8333, 0.1717], ["C", 0.5, 1.0, 0.1717], ["C", 0.6667, 0.3333, 0.1717], ["C", 0.8333, 0.6667, 0.1717], ["C", 0.8333, 0.1667, 0.1717], ["Si", 1.0, 0.5, 0.2114], ["Si", 0.1667, 0.8333, 0.2114], ["Si", 0.0, 0.0, 0.2114], ["Si", 0.1667, 0.3333, 0.2114], ["Si", 0.3333, 0.6667, 0.2114], ["Si", 0.3333, 0.1667, 0.2114], ["Si", 0.5, 0.5, 0.2114], ["Si", 0.6667, 0.8333, 0.2114], ["Si", 0.5, 1.0, 0.2114], ["Si", 0.6667, 0.3333, 0.2114], ["Si", 0.8333, 0.6667, 0.2114], ["Si", 0.8333, 0.1667, 0.2114], ["C", 0.1667, 0.6667, 0.2247], ["C", 0.3333, 0.0, 0.2247], ["C", 0.1667, 0.1667, 0.2247], ["C", 0.3333, 0.5, 0.2247], ["C", 0.5, 0.8333, 0.2247], ["C", 0.5, 0.3333, 0.2247], ["C", 0.6667, 0.6667, 0.2247], ["C", 0.8333, 0.0, 0.2247], ["C", 0.6667, 0.1667, 0.2247], ["C", 0.8333, 0.5, 0.2247], ["C", 0.0, 0.8333, 0.2247], ["C", 0.0, 0.3333, 0.2247], ["H", 0.1667, 0.6667, 0.2472], ["H", 0.3333, 0.0, 0.2472], ["H", 0.1667, 0.1667, 0.2472], ["H", 0.3333, 0.5, 0.2472], ["H", 0.5, 0.8333, 0.2472], ["H", 0.5, 0.3333, 0.2472], ["H", 0.6667, 0.6667, 0.2472], ["H", 0.8333, 0.0, 0.2472], ["H", 0.6667, 0.1667, 0.2472], ["H", 0.8333, 0.5, 0.2472], ["H", 0.0, 0.8333, 0.2472], ["H", 0.0, 0.3333, 0.2472], ["Mg", 0.0553, 0.6103, 0.8902], ["O", 0.9102, 0.3487, 0.6617], ["O", 0.6405, 0.3594, 0.7151], ["Mg", 0.1357, 0.1043, 0.6965], ["Mg", 0.6986, 0.9619, 0.8794], ["Mg", 0.9436, 0.3804, 0.7903], ["Sr", 0.4451, 0.368, 0.8489], ["O", 0.6607, 0.3335, 0.6092], ["O", 0.9832, 0.2301, 0.7762], ["O", 0.7678, 0.0197, 0.6659], ["Sr", 0.2316, 0.869, 0.6993], ["O", 0.5031, 0.193, 0.8548], ["O", 0.4219, 0.8995, 0.8764], ["O", 0.6399, 0.0404, 0.7929], ["Sr", 0.4907, 0.8142, 0.6477], ["O", 0.1838, 0.8558, 0.9662], ["O", 0.3513, 0.5433, 0.849], ["Sr", 0.61, 0.2345, 0.8085], ["O", 0.1862, 0.6679, 0.665], ["O", 0.7028, 0.0974, 0.8519], ["Mg", 0.9784, 0.5444, 0.674], ["Mg", 0.8938, 0.8391, 0.7506], ["O", 0.9983, 0.9907, 0.6109], ["Mg", 0.797, 0.3426, 0.7331], ["O", 0.6765, 0.318, 0.9661], ["O", 0.7339, 0.6757, 0.7283], ["Mg", 0.0102, 0.6996, 0.9494], ["Mg", 0.0559, 0.1168, 0.8777], ["O", 0.563, 0.7397, 0.9071], ["O", 0.1767, 0.0295, 0.8739], ["Mg", 0.3265, 0.0017, 0.8553], ["O", 0.9609, 0.5302, 0.7157], ["Sr", 0.2083, 0.2418, 0.7557], ["Mg", 0.8693, 0.2836, 0.8588], ["O", 0.1537, 0.8312, 0.6102], ["Mg", 0.0539, 0.6336, 0.7515], ["O", 0.2206, 0.5844, 0.8957], ["O", 0.5071, 0.4856, 0.9646], ["Sr", 0.6575, 0.503, 0.6409], ["O", 0.2898, 0.1092, 0.7191], ["O", 0.4842, 0.026, 0.6829], ["Sr", 0.2241, 0.5339, 0.7052], ["Mg", 0.5715, 0.119, 0.8851], ["O", 0.3324, 0.6649, 0.61], ["O", 0.1323, 0.2821, 0.687], ["O", 0.0033, 0.0003, 0.9635], ["Sr", 0.6524, 0.4453, 0.9286], ["Mg", 0.9234, 0.2099, 0.6865], ["O", 0.0033, 0.5185, 0.9638], ["O", 0.0303, 0.7905, 0.7662], ["O", 0.4477, 0.732, 0.7958], ["O", 0.3346, 0.9143, 0.8201], ["O", 0.8271, 0.668, 0.9643], ["Mg", 0.806, 0.4937, 0.8617], ["Mg", 0.309, 0.6296, 0.7664], ["O", 0.0895, 0.9569, 0.6661], ["Mg", 0.8587, 0.078, 0.7488], ["O", 0.0729, 0.7682, 0.9127], ["O", 0.5047, 0.986, 0.967], ["O", 0.0053, 0.5084, 0.6087], ["Mg", 0.9903, 0.3409, 0.6263], ["Mg", 0.5433, 0.6669, 0.7208], ["Sr", 0.7685, 0.9132, 0.9387], ["O", 0.805, 0.902, 0.7775], ["Sr", 0.8757, 0.6377, 0.8049], ["Mg", 0.9852, 0.8106, 0.6353], ["O", 0.6689, 0.8418, 0.6111], ["Mg", 0.8357, 0.006, 0.6275], ["O", 0.4828, 0.003, 0.6116], ["Mg", 0.1715, 0.6711, 0.6252], ["Mg", 0.5235, 0.6484, 0.8215], ["O", 0.1528, 0.3266, 0.6108], ["Mg", 0.6857, 0.7165, 0.8786], ["Mg", 0.4684, 0.2087, 0.6973], ["O", 0.871, 0.9152, 0.8868], ["Sr", 0.2043, 0.6616, 0.8279], ["Sr", 0.3511, 0.5124, 0.9326], ["O", 0.348, 0.6767, 0.9651], ["O", 0.8831, 0.4145, 0.8909], ["Sr", 0.2312, 0.0963, 0.9277], ["O", 0.2601, 0.7351, 0.7376], ["O", 0.9734, 0.0135, 0.7247], ["O", 0.4872, 0.161, 0.92], ["O", 0.7152, 0.0844, 0.9118], ["Mg", 0.189, 0.4126, 0.8732], ["O", 0.3884, 0.2203, 0.7825], ["O", 0.8376, 0.6753, 0.6097], ["Sr", 0.3258, 0.4177, 0.6509], ["O", 0.6141, 0.8042, 0.8496], ["Sr", 0.3477, 0.8426, 0.9284], ["O", 0.4465, 0.2762, 0.66], ["O", 0.8329, 0.1676, 0.6094], ["O", 0.8042, 0.4246, 0.7703], ["O", 0.816, 0.1473, 0.9654], ["Sr", 0.6586, 0.183, 0.6457], ["Mg", 0.6084, 0.8709, 0.7722], ["O", 0.1817, 0.28, 0.9037], ["O", 0.805, 0.1774, 0.7199], ["Sr", 0.8646, 0.0646, 0.8152], ["Sr", 0.5705, 0.445, 0.7619], ["O", 0.6166, 0.8701, 0.7308], ["O", 0.1688, 0.3324, 0.9643], ["O", 0.6155, 0.5324, 0.8129], ["O", 0.6618, 0.5276, 0.8795], ["O", 0.1176, 0.5625, 0.7839], ["Sr", 0.8226, 0.8476, 0.6888], ["Mg", 0.0137, 0.8395, 0.8805], ["Sr", 0.2988, 0.9637, 0.7724], ["Mg", 0.6357, 0.145, 0.944], ["Mg", 0.5319, 0.9337, 0.8281], ["Mg", 0.4225, 0.7126, 0.8765], ["O", 0.3764, 0.5157, 0.7437], ["O", 0.4808, 0.4853, 0.6095], ["Sr", 0.9797, 0.3181, 0.9311], ["Sr", 0.2925, 0.0777, 0.6325], ["Mg", 0.6309, 0.0121, 0.705], ["O", 0.0289, 0.2482, 0.8539], ["Mg", 0.7884, 0.5568, 0.7079], ["O", 0.8692, 0.6498, 0.6702], ["O", 0.4839, 0.635, 0.6806], ["O", 0.8617, 0.4064, 0.8285], ["O", 0.9907, 0.6823, 0.8557]]}, "definitions": "The barrier for holes is the channel's valence edge less the insulator's, and that for electrons is the insulator's conduction edge less the channel's. By our own rule, the glass's valence edge passes over one filled level for every 20 anions, which in oxides usually puts it 0.2 to 0.7 eV under the highest, and with nitrogen can put it further. Its conduction edge passes over up to as many empty levels that are spread over fewer than ten atoms.", "run_times": ["r²SCAN and HSE06 on the channel's crystal (8 atoms): 8 s on 16 vCPUs (Intel Xeon).", "melt, quench and vibrations of the glass with PET-MAD, 6 runs (120 atoms): 2,006 to 2,578 s each on 4 vCPUs (AMD EPYC).", "r²SCAN relaxation of the glass in the DFT code, 6 runs (120 atoms): 99 to 518 s each on 16 vCPUs (AMD EPYC, Intel Xeon).", "levels of the glass in the DFT code, once with HSE06 and twice with dielectric-dependent PBE0, 6 runs (120 atoms): 334 to 900 s each on 16 vCPUs (AMD EPYC, Intel Xeon).", "melt and quench of the insulator on the channel with PET-MAD, 10 runs (290 atoms): 905 to 1,876 s each on 16 vCPUs (AMD EPYC, Intel Xeon).", "r²SCAN relaxation of the stack in the DFT code, 10 runs (386 atoms): 209 to 1,220 s each on 16 vCPUs (AMD EPYC, Intel Xeon)."]}